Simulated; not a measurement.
{"material": "amorphous SiO₂/largely crystalline HfO₂ with an oxide layer of 75% Y and 25% B", "family": "dipole layers between amorphous silica and largely crystalline hafnia", "design": {"dopant": "Y", "codopant": "B", "share": 25}, "added_cations_1e14_per_cm2": {"B": 1.81, "Y": 5.44}, "method": "Learned potentials made this structure. NEP89 quenched the two films, and PET-MAD relaxed them, and then, with every mass set to 25 u, melted the middle of the stack at 5000 K, held it at 3200 K for 4.5 ps, cooled it to 1400 K in 9 ps and then to 100 K, and relaxed it. r²SCAN at 500 eV (PAW, Γ point, dipole correction) then relaxed it for up to 12 steps, towards 0.12 eV/Å. Atoms tagged 0 stayed where the potentials put them, and those tagged 2 moved as one body. The undoped stacks' and crystalline oxides' values were calculated beforehand in the DFT code, with the same PAW files. A threshold shift is the vacuum step of a blank, which is the same stack with a layer of HfO₂, less this stack's.", "check_against_measurements": "This method missed its check: for six elements, differences between mean shifts were 0.32 V off, where 0.25 was allowed and predicting no change gives 0.44. That supports a large change's direction, and not its size. The other quantities are unchecked. No measured shift was compared for B. Measured with Y alone, in other stacks: −0.14 V for 0.1 nm of its oxide, and −0.22 V for 0.7 nm (Zheng et al., IEEE Transactions on Electron Devices, 2022).", "limits": "There is no silicon channel, gate metal or fixed charge, and the layer was put at the interface by hand. The potentials have no explicit long-range electrostatics. PET-MAD's energies favour large dipoles more than r²SCAN's do, so it probably exaggerates differences between layers. The slab's free faces can set its gap. The melt's height is fixed by an assumed volume for each oxide, which the added thickness mostly repeats.", "note": "This is one small glass. Its step scatters from glass to glass by 0.6 to 1.2 V, depending on the layer, so only the mean of many is a prediction. A state's shares are as the DFT code divides it among the atoms, and another division would give other shares.", "zero_of_the_shifts": "The blank only adds HfO₂ to HfO₂, which should shift nothing, yet its vacuum step lies 0.26 ± 0.05 V from that of the stack with no layer, for an unknown cause. So the zero of these shifts is unsure by about that much, and those from the blank were mostly more negative than the measured ones.", "threshold_shift_of_all_cells_V": {"mean": -0.289, "standard_error": 0.069, "cells": 127, "mean_from_the_stack_with_no_layer": -0.021}, "r2SCAN": {"vacuum_step_hafnia_less_silica_eV": -1.245, "slab_gap_eV": 4.036, "highest_filled_state_shares": {"Si": 0.01, "O": 0.94, "Hf": 0.01, "B": 0.02, "Y": 0.02}, "lowest_empty_state_shares": {"Si": 0.0, "O": 0.4, "Hf": 0.59, "B": 0.0, "Y": 0.01}, "threshold_shift_V": -0.148, "largest_force_left_eV_per_angstrom": 0.101, "dopants": {"B": {"effective_coordination_number": 2.97, "oxygen_bond_angstrom": 1.377, "share_of_its_oxygens_on_Si": 0.33, "share_of_its_oxygens_on_Hf": 0.33}, "Y": {"effective_coordination_number": 5.13, "oxygen_bond_angstrom": 2.223, "share_of_its_oxygens_on_Si": 0.2, "share_of_its_oxygens_on_Hf": 0.68}}, "Si_O_Si_bridges": 45, "oxygens_on_one_Si": 6, "O_O_bonds": 0}, "structure_from_the_learned_potentials": {"cell_angstrom": [10.5, 10.5, 29.0], "elements": "Si O O O O O O O O O Si Si O Si O O O O O Si O O Si Si Si O O Si O O O O O Si Si Si Si O O O Si O Si O O Si O Si O O O O O O O Si Si O O Si O Si Si O O Si O O O O O Si Hf Hf O Hf Hf O O O Hf O Hf O O O O O O O O O O O Hf Hf O O O O O O O O O O O Hf O O O Hf O Hf Hf O Hf O O Hf O Hf Hf O O Hf O O Hf O O Hf Hf O Hf O O O Hf O Hf O O Hf O B Y B Y Y O O O Y Y O O O O O O O Y O", "tags": "01001000000011111010000110011010001111010101011010101011001001100001111011121212221222222221112211222112122112121211121212221112211121211112122111111111111111111111", "positions_angstrom": [[1.001, 0.464, 6.178], [0.217, 9.906, 10.557], [0.733, 9.462, 5.551], [10.414, 1.648, 5.836], [3.153, 8.477, 13.141], [9.079, 9.995, 8.515], [3.467, 5.588, 7.39], [7.79, 6.24, 5.19], [2.524, 7.428, 5.565], [0.857, 7.606, 7.503], [3.625, 1.691, 6.642], [9.263, 5.832, 5.772], [6.168, 2.019, 12.271], [4.44, 9.445, 13.142], [4.005, 1.823, 16.523], [8.561, 0.755, 11.796], [7.007, 5.625, 12.018], [1.061, 4.887, 7.739], [2.215, 6.443, 14.602], [0.24, 6.236, 8.133], [2.949, 3.075, 7.128], [9.174, 3.035, 7.869], [0.988, 7.881, 5.9], [8.258, 4.87, 11.413], [2.981, 4.243, 11.15], [4.939, 6.402, 5.242], [7.831, 2.153, 5.812], [10.157, 0.76, 11.39], [0.349, 6.374, 9.726], [4.55, 7.909, 7.322], [4.74, 1.609, 10.149], [6.599, 3.22, 7.869], [0.977, 0.293, 7.784], [2.572, 4.368, 8.002], [7.65, 2.076, 11.563], [10.467, 0.18, 9.08], [0.548, 5.895, 11.265], [7.255, 9.092, 10.364], [10.41, 6.859, 5.18], [5.399, 8.491, 12.08], [3.802, 6.824, 6.357], [7.551, 2.26, 9.965], [9.294, 2.764, 6.246], [8.166, 4.709, 9.76], [5.089, 1.95, 5.974], [5.721, 8.582, 10.498], [3.022, 4.083, 9.525], [7.906, 3.385, 8.847], [0.415, 1.231, 12.708], [3.947, 0.714, 7.875], [4.165, 0.381, 12.488], [9.305, 6.053, 7.397], [10.314, 1.602, 9.939], [6.349, 5.993, 7.352], [1.401, 4.52, 11.439], [4.643, 1.745, 11.747], [7.565, 9.588, 8.846], [6.233, 4.165, 5.415], [1.286, 7.049, 12.101], [6.339, 5.727, 5.745], [6.504, 0.295, 8.62], [4.96, 0.451, 9.069], [1.782, 7.676, 13.487], [2.498, 0.951, 5.73], [7.126, 8.416, 7.827], [6.422, 2.822, 6.282], [9.533, 4.225, 5.52], [9.578, 5.676, 11.846], [5.633, 7.188, 9.67], [3.556, 2.922, 11.963], [4.62, 9.557, 9.84], [5.906, 7.376, 8.057], [0.246, 5.246, 18.189], [1.946, 2.748, 19.716], [0.072, 1.731, 20.091], [8.849, 7.07, 23.391], [3.642, 5.528, 18.587], [1.845, 8.324, 21.807], [3.626, 9.424, 19.934], [1.848, 0.35, 22.002], [3.598, 9.736, 22.29], [5.347, 8.324, 21.809], [5.404, 2.978, 19.734], [0.101, 5.92, 23.815], [3.597, 3.114, 23.762], [8.848, 5.598, 22.005], [0.098, 8.36, 23.764], [5.346, 3.074, 21.805], [7.094, 3.112, 23.761], [7.097, 8.363, 23.766], [3.599, 0.673, 23.815], [4.586, 6.485, 14.927], [0.146, 4.025, 16.483], [7.03, 7.616, 16.034], [3.598, 4.485, 22.29], [0.098, 9.735, 22.293], [4.933, 6.951, 17.867], [6.995, 1.778, 19.367], [0.098, 3.112, 23.76], [7.097, 0.673, 23.82], [1.848, 3.075, 21.806], [7.094, 4.154, 20.256], [9.78, 6.689, 16.993], [3.598, 5.923, 23.818], [3.622, 4.247, 20.22], [8.847, 8.325, 21.809], [5.35, 0.349, 22.001], [8.843, 3.048, 16.18], [3.753, 1.752, 19.56], [5.347, 5.599, 22.002], [10.497, 6.973, 19.618], [7.097, 9.735, 22.295], [0.725, 8.493, 14.323], [1.849, 7.07, 23.389], [5.292, 8.25, 19.553], [3.58, 6.932, 20.016], [0.05, 0.36, 18.663], [8.847, 0.348, 22.006], [3.213, 8.86, 16.352], [5.348, 1.82, 23.389], [8.772, 4.428, 18.177], [8.848, 1.821, 23.39], [5.347, 7.07, 23.391], [7.096, 5.924, 23.815], [0.136, 4.231, 20.028], [5.096, 8.198, 16.157], [1.256, 1.393, 14.888], [0.098, 0.673, 23.816], [1.849, 1.822, 23.389], [9.022, 9.54, 18.143], [0.112, 9.489, 20.241], [1.78, 8.036, 19.698], [7.096, 4.486, 22.29], [1.605, 1.506, 18.012], [0.099, 4.486, 22.29], [7.035, 9.339, 20.144], [7.424, 7.021, 18.93], [5.145, 4.134, 18.074], [8.822, 8.218, 19.692], [1.85, 5.6, 21.999], [7.853, 6.216, 17.085], [3.594, 8.364, 23.761], [8.847, 3.074, 21.807], [8.765, 3.037, 19.662], [1.946, 6.629, 17.977], [0.211, 1.57, 14.067], [3.418, 0.135, 17.824], [3.384, 5.792, 15.008], [1.165, 8.034, 16.35], [5.305, 6.37, 12.807], [3.843, 5.462, 11.713], [9.206, 1.767, 17.86], [2.09, 4.123, 18.204], [2.036, 2.85, 16.177], [5.465, 3.318, 16.077], [7.463, 4.566, 15.88], [5.472, 9.526, 17.82], [8.391, 3.4, 12.105], [3.432, 4.524, 15.472], [5.269, 9.376, 14.486], [7.087, 1.9, 16.284], [9.536, 2.116, 14.561], [7.282, 0.35, 17.784], [1.426, 9.364, 18.141]]}, "structure_after_r2SCAN": {"cell_angstrom": [10.5, 10.5, 29.0], "elements": "Si O O O O O O O O O Si Si O Si O O O O O Si O O Si Si Si O O Si O O O O O Si Si Si Si O O O Si O Si O O Si O Si O O O O O O O Si Si O O Si O Si Si O O Si O O O O O Si Hf Hf O Hf Hf O O O Hf O Hf O O O O O O O O O O O Hf Hf O O O O O O O O O O O Hf O O O Hf O Hf Hf O Hf O O Hf O Hf Hf O O Hf O O Hf O O Hf Hf O Hf O O O Hf O Hf O O Hf O B Y B Y Y O O O Y Y O O O O O O O Y O", "tags": "01001000000011111010000110011010001111010101011010101011001001100001111011121212221222222221112211222112122112121211121212221112211121211112122111111111111111111111", "positions_angstrom": [[1.001, 0.464, 6.178], [0.195, 9.875, 10.536], [0.733, 9.462, 5.551], [10.414, 1.648, 5.836], [3.156, 8.435, 13.1], [9.079, 9.995, 8.515], [3.467, 5.588, 7.39], [7.79, 6.24, 5.19], [2.524, 7.428, 5.565], [0.857, 7.606, 7.503], [3.625, 1.691, 6.642], [9.263, 5.832, 5.772], [6.144, 2.021, 12.26], [4.426, 9.426, 13.137], [3.934, 1.696, 16.441], [8.533, 0.744, 11.778], [6.957, 5.595, 11.99], [1.061, 4.887, 7.739], [2.157, 6.382, 14.527], [0.24, 6.236, 8.133], [2.949, 3.075, 7.128], [9.174, 3.035, 7.869], [0.988, 7.881, 5.9], [8.235, 4.867, 11.408], [2.933, 4.226, 11.149], [4.939, 6.402, 5.242], [7.831, 2.153, 5.812], [10.13, 0.718, 11.373], [0.314, 6.374, 9.721], [4.55, 7.909, 7.322], [4.73, 1.605, 10.142], [6.599, 3.22, 7.869], [0.977, 0.293, 7.784], [2.572, 4.368, 8.002], [7.635, 2.076, 11.558], [10.466, 0.17, 9.075], [0.512, 5.888, 11.253], [7.255, 9.091, 10.362], [10.41, 6.859, 5.18], [5.403, 8.497, 12.075], [3.802, 6.824, 6.357], [7.546, 2.261, 9.961], [9.294, 2.764, 6.246], [8.164, 4.707, 9.759], [5.089, 1.95, 5.974], [5.722, 8.586, 10.495], [3.005, 4.08, 9.528], [7.906, 3.385, 8.847], [0.405, 1.141, 12.691], [3.947, 0.714, 7.875], [4.153, 0.374, 12.498], [9.305, 6.053, 7.397], [10.312, 1.584, 9.94], [6.349, 5.993, 7.352], [1.35, 4.502, 11.432], [4.617, 1.734, 11.733], [7.565, 9.588, 8.846], [6.233, 4.165, 5.415], [1.274, 7.049, 12.048], [6.339, 5.727, 5.745], [6.504, 0.295, 8.62], [4.96, 0.448, 9.064], [1.77, 7.652, 13.439], [2.498, 0.951, 5.73], [7.126, 8.416, 7.827], [6.422, 2.822, 6.282], [9.533, 4.225, 5.52], [9.542, 5.69, 11.849], [5.63, 7.191, 9.67], [3.508, 2.894, 11.947], [4.621, 9.559, 9.841], [5.906, 7.376, 8.057], [0.179, 5.096, 18.104], [1.881, 2.591, 19.626], [0.009, 1.561, 20.032], [8.777, 6.885, 23.3], [3.58, 5.375, 18.496], [1.773, 8.14, 21.716], [3.549, 9.257, 19.842], [1.776, 0.165, 21.91], [3.526, 9.552, 22.199], [5.275, 8.14, 21.718], [5.333, 2.821, 19.638], [0.029, 5.736, 23.723], [3.526, 2.929, 23.67], [8.776, 5.413, 21.914], [0.026, 8.175, 23.672], [5.274, 2.889, 21.714], [7.022, 2.928, 23.67], [7.025, 8.178, 23.675], [3.527, 0.489, 23.724], [4.518, 6.373, 14.874], [0.076, 3.881, 16.398], [6.97, 7.481, 15.934], [3.526, 4.3, 22.199], [0.026, 9.55, 22.202], [4.882, 6.808, 17.799], [6.918, 1.616, 19.282], [0.026, 2.927, 23.668], [7.025, 0.488, 23.729], [1.776, 2.89, 21.714], [7.024, 3.991, 20.156], [9.72, 6.544, 16.883], [3.526, 5.738, 23.726], [3.558, 4.083, 20.123], [8.775, 8.14, 21.718], [5.278, 0.164, 21.91], [8.766, 2.91, 16.12], [3.684, 1.596, 19.459], [5.275, 5.414, 21.911], [10.433, 6.815, 19.511], [7.025, 9.551, 22.204], [0.705, 8.464, 14.267], [1.777, 6.885, 23.298], [5.219, 8.098, 19.477], [3.513, 6.759, 19.937], [-0.017, 0.213, 18.597], [8.775, 0.164, 21.915], [3.15, 8.7, 16.279], [5.276, 1.636, 23.298], [8.698, 4.273, 18.079], [8.776, 1.636, 23.299], [5.275, 6.886, 23.3], [7.024, 5.739, 23.724], [0.061, 4.064, 19.927], [5.037, 8.07, 16.109], [1.188, 1.216, 14.89], [0.026, 0.488, 23.724], [1.777, 1.637, 23.297], [8.959, 9.394, 18.063], [0.044, 9.314, 20.151], [1.721, 7.876, 19.607], [7.024, 4.301, 22.199], [1.533, 1.364, 17.935], [0.027, 4.301, 22.198], [6.967, 9.162, 20.055], [7.393, 6.861, 18.814], [5.08, 3.978, 17.973], [8.761, 8.057, 19.603], [1.778, 5.415, 21.907], [7.798, 6.074, 16.97], [3.522, 8.179, 23.669], [8.775, 2.89, 21.715], [8.685, 2.88, 19.569], [1.886, 6.48, 17.892], [0.159, 1.419, 14.055], [3.345, -0.006, 17.734], [3.302, 5.698, 14.935], [1.073, 7.91, 16.28], [5.269, 6.363, 12.78], [3.788, 5.441, 11.731], [9.133, 1.621, 17.794], [2.02, 3.977, 18.126], [1.967, 2.727, 16.114], [5.396, 3.176, 15.97], [7.392, 4.422, 15.783], [5.401, 9.386, 17.754], [8.374, 3.4, 12.106], [3.324, 4.434, 15.413], [5.23, 9.34, 14.495], [7.01, 1.772, 16.222], [9.468, 1.952, 14.519], [7.22, 0.194, 17.694], [1.366, 9.225, 18.066]]}, "run_times": ["melt and quench of 2 cells with the learned potential PET-MAD, 64 runs (164 atoms): 1,966 to 5,581 s each on 4 vCPUs (AMD EPYC, Intel Xeon).", "r²SCAN relaxation, 127 runs (164 atoms): 121 to 955 s each on 16 vCPUs (AMD EPYC, Intel Xeon).", "HSE06 single point, 4 runs (164 atoms): 541 to 671 s each on 16 vCPUs (AMD EPYC)."]}